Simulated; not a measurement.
{"formula": "Tl3Bi3PaS8", "space_group": "R-3m", "property": "relaxed structure and formation energy", "method": {"name": "r²SCAN+rVV10", "program": "dft", "known_error": "On compounds of Pa to Cm in our tests, with or without rVV10, it missed over 50 measured formation enthalpies by 0.07 to 0.08 eV per atom and 147 volumes by 2.2% on average. Its competing phases and elements may have used any of our builds. Put on one zero, their energies agreed within 0.13 meV per atom in nine of ten, but about one magnetic run in fifty ended in another state."}, "notes": ["A learned potential took the relaxation's first steps, and DFT finished it. No distortion of lower symmetry was looked for, except any that an order of spins or orbitals brings, so the crystal may be unstable against one.", "The values with spin–orbit coupling rest on a further run, with no atom moved and the spins started along c. All the others leave it out. With Pa to Cm we haven't tested the coupling's effect on the formation energy against measurement, and it can differ much between functionals and between programs.", "The hull is built from a list of measured and predicted phases of these elements, in the same method. Most of those were relaxed by a learned potential and then loosely by DFT, which in a few left the potential's cell as it was.", "In our tests the cohesive energies of Th to Cm missed by up to 1 eV per atom.", "Without spin–orbit coupling, which lowers free atoms of Tl, Pb, Bi and Po, the cohesive energy is too high.", "A label such as S1 counts that element's sites, in the structure's order.", "Our list of phases has no other structure of this formula, so none was compared.", "Few compounds of Pa have been made, so a missing competing phase is likelier than usual.", "A partly filled 5f shell has several states in r²SCAN, and a calculation can end in one that is up to 0.1 eV per atom above the lowest, with another gap and another ranking of the magnetic orders.", "The moments on protactinium are the spins alone, without the orbital moment, which opposes the spin and is usually as large or larger. The real moments on protactinium, and their order, may be quite different, or they may vanish.", "Protactinium has no stable isotope, so this crystal is radioactive.", "Its gap is called direct or indirect in the zone of the magnetic cell, which is twice as large as the crystal's primitive cell and folds its bands. r²SCAN puts the filled 5f levels of protactinium too high and the empty ones too low, so the real gap may be much wider than r²SCAN's.", "r²SCAN+rVV10 can choose the wrong magnetic order, or give one to a crystal that really has none."], "structure": {"cell": {"a": 8.142, "c": 22.281}, "sites": [["Tl", "9d", 0.5, 0, 0.5], ["Bi", "9e", 0.5, 0, 0], ["Pa", "3a", 0, 0, 0], ["S", "6c", 0, 0, 0.2625], ["S", "18h", 0.1619, 0.8381, 0.0682]], "relaxed_in": "r²SCAN+rVV10", "before_relaxation": {"source": "a calculated one from the Alexandria database", "space_group": "R-3m", "cell": {"a": 8.205, "c": 22.855}, "sites": [["Tl", "9d", 0.5, 0, 0.5], ["Bi", "9e", 0.5, 0, 0], ["Pa", "3a", 0, 0, 0], ["S", "6c", 0, 0, 0.2635], ["S", "18h", 0.1592, 0.8408, 0.066]]}}, "values": {"formation_energy_eV_per_atom": -0.766, "energy_above_hull_meV_per_atom": 25, "cohesive_energy_eV_per_atom": 3.84, "band_gap_eV": 0.09, "gap_is_direct": false, "least_direct_gap_eV": 0.38, "density_g_per_cm3": 6.73, "volume_Å3_per_atom": 28.42, "magnetic_order": "antiferromagnetic", "kind_of_order_is_decided_in_this_method": true, "net_moment_μB_per_formula_unit": 0.0, "formation_energy_with_spin_orbit_eV_per_atom": -0.671, "band_gap_with_spin_orbit_eV": 0.0, "dimensions_of_bonding": 3, "is_polar": false, "nearest_neighbours_Å": {"Pa–S": 2.74, "Bi–S": 2.83, "Tl–S": 3.18}, "neighbours": {"Tl": "6 S (2 at 3.18 and 4 at 3.19 Å) [TlS₆ octahedron, angles 77 to 103°]", "Bi": "6 S at 2.83 Å [BiS₆ octahedron, angles 84 to 96°]", "Pa": "6 S at 2.74 Å [PaS₆ octahedron]", "S1": "3 Bi at 2.83 Å and 3 Tl at 3.18 Å", "S2": "1 Pa at 2.74 Å, 2 Bi at 2.83 Å and 2 Tl at 3.19 Å"}, "lowest_mixture_of_other_formulas": [{"formula": "TlBiS2", "space_group": "R-3m", "share_of_atoms": 0.733, "formation_energy_eV_per_atom": -0.502, "structure_is_from": "the Materials Project"}, {"formula": "TlPa2S5", "space_group": "I4/mcm", "share_of_atoms": 0.133, "formation_energy_eV_per_atom": -1.616, "structure_is_by_analogy": true}, {"formula": "Pa2S5", "space_group": "C2/c", "share_of_atoms": 0.117, "formation_energy_eV_per_atom": -1.776, "structure_is_from": "Alexandria"}, {"formula": "Bi", "share_of_atoms": 0.017}], "energy_above_that_mixture_meV_per_atom": 25}, "notes_on_the_results": {"notes": ["Through its 6 S, Tl shares edges with 4 Tl, 4 Bi and 2 Pa, and corners with 6 Bi. Through its 6 S, Bi shares edges with 4 Tl, 4 Bi and 2 Pa, and corners with 6 Tl. Through its 6 S, Pa shares edges with 6 Tl and 6 Bi.", "The formation energy is relative to hcp Tl, rhombohedral Bi, tetragonal Pa and orthorhombic S₈.", "With spin–orbit coupling it has no gap, as the valence and conduction bands overlap by at least 0.33 eV."]}, "run_times": {"relaxation_and_ground_state": ["The learned potential PET-MAD, first guess at the structure, which DFT may not use (15 atoms): 15 s on 4 vCPUs (AMD EPYC).", "r²SCAN+rVV10 single point, 2 runs (15 atoms): 11 s (25 k-points, spin-polarised) and 19 s (5×5×5 k-mesh, light settings) on 4 vCPUs (Intel Xeon).", "r²SCAN+rVV10 single point, 8 runs (spin-polarised, light settings): from 7 s (15 atoms, 128 k-points) to 20 s (30 atoms, 64 k-points) on 16 vCPUs, summing to 97 s.", "r²SCAN+rVV10 relaxation, 3 runs (spin-polarised): from 17 s (15 atoms, 6×6×6 k-mesh, 2 steps) to 2.5 min (30 atoms, 108 k-points, 2 steps) on 16 vCPUs, summing to 3.2 min.", "r²SCAN+rVV10 single point with band energies, 4 runs (30 atoms, spin-polarised): from 25 s (36 k-points, bands at 13 k-points) to 3.4 min (108 k-points, bands at 104 k-points) on 16 vCPUs, summing to 7.1 min.", "r²SCAN+rVV10+SOC single point with band energies (30 atoms, 36 k-points, bands at 13 k-points): 3.2 min on 16 vCPUs (Intel Xeon).", "Together these used 4.1 vCPU-hours."]}}